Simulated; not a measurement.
{"formula": "LaTiF6", "space_group": "Immm", "property": "band gap", "method": {"name": "HSE06, without phonons or spin–orbit coupling", "program": "dft", "known_error": "In our tests on 44 magnetic insulators of 3d metals, HSE06 missed the measured gap, mostly an edge of absorption, by 0.7 eV on average, and was usually too wide."}, "notes": ["The least direct gap is taken within one spin.", "Excitations within a partly filled d shell can absorb light far below this gap.", "Coordinates of k are in the reciprocal axes of the conventional cell.", "The remaining notes are on the crystal's structure and ground state.", "r²SCAN+U can choose the wrong magnetic order, or give one to a crystal that really has none.", "A U can give moments to a compound with one d electron that really has none, as it does the metal SrVO₃, and VO₂, whose ions really pair.", "With a U, an order of the d orbitals can distort a crystal far more than it really does."], "caution": "The crystal's structure or ground state is in some doubt; see the notes after the results.", "values": {"band_gap_eV": 3.1, "gap_type": "indirect", "valence_top_at": "zone-boundary point k = (0, 0, 1)", "conduction_bottom_at": "Γ", "least_direct_gap_eV": 3.13, "least_direct_gap_at": "zone-boundary point k = (0, 0, 1)", "sizes_of_the_largest_moments_within_atomic_spheres_μB": {"Ti": 0.73}}, "structure": {"cell": {"a": 6.021, "b": 6.168, "c": 8.638}, "sites": [["La", "2a", 0, 0, 0], ["Ti", "2c", 0.5, 0.5, 0], ["F", "4i", 0, 0, 0.2683], ["F", "8n", 0.2746, 0.269, 0]], "relaxed_in": "r²SCAN+U (U = 1.4 eV on Ti)", "starting_structure": "a calculated one from the Alexandria database"}, "ground_state": {"method": "r²SCAN+U", "program": "dft", "energy_above_hull_meV_per_atom": 99, "band_gap_eV": 1.85, "magnetic_order": "ferromagnetic", "kind_of_order_is_decided_in_this_method": false}, "notes_on_the_results": {"notes": ["Both edges belong to the majority spin.", "The remaining notes are on the crystal's structure and ground state.", "The crystal's relaxation began in space group Fm-3m with 8 atoms in the primitive cell, and didn't keep that symmetry.", "The magnetic order is undecided, since the lowest states are too close to rank with confidence.", "The gap depends on the order: in r²SCAN+U and on the same k-points, another state, with opposed spins and no net moment, has a gap that is 0.06 eV wider."]}, "run_times": {"this_property": ["HSE06 single point with band energies (8 atoms, 48 k-points, bands at 3 k-points, spin-polarised): 19 s on 16 vCPUs (AMD EPYC)."]}}